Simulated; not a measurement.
{"formula": "Ni12GeSb3", "space_group": "P4/mmm", "property": "electric field gradients and quadrupole couplings", "method": {"name": "r²SCAN", "program": "our DFT code", "known_error": "In our tests on 74 crystals, 83 quadrupole couplings of various elements lay typically 10% from the measured ones, and within 25% four times in five, though small ones can be far off."}, "notes": ["The gradients are for atoms at rest. Vzz is the tensor's principal value of largest size. A coupling is the size of eQVzz/h, for the isotope's tabulated quadrupole moment Q (Stone, IAEA, INDC(NDS)-0833, 2021). A site's number counts its element's sites in the structure's order.", "Spin–orbit coupling is left out, which can move the gradients at and beside Sb. In our tests it moved some heavy elements' by next to nothing, and Bi's in Bi₂Se₃ by over half."], "caution": "Some of these results are doubtful; see the notes after them.", "values": {"sites": {"Ni1": {"Vzz_1e21_V_per_m2": -5.49, "asymmetry": 0.0, "isotope": "61Ni", "quadrupole_coupling_size_MHz": 21.5, "highest_NQR_line_MHz": 10.8}, "Ni2": {"Vzz_1e21_V_per_m2": -5.64, "asymmetry": 0.0, "isotope": "61Ni", "quadrupole_coupling_size_MHz": 22.1, "highest_NQR_line_MHz": 11.0}, "Ni3": {"Vzz_1e21_V_per_m2": -5.54, "asymmetry": 0.0, "isotope": "61Ni", "quadrupole_coupling_size_MHz": 21.7, "highest_NQR_line_MHz": 10.8}, "Ni4": {"Vzz_1e21_V_per_m2": -5.33, "asymmetry": 0.06, "isotope": "61Ni", "quadrupole_coupling_size_MHz": 20.9, "highest_NQR_line_MHz": 10.4}, "Ni5": {"Vzz_1e21_V_per_m2": -5.62, "asymmetry": 0.07, "isotope": "61Ni", "quadrupole_coupling_size_MHz": 22.0, "highest_NQR_line_MHz": 11.0}, "Ge": {"Vzz_1e21_V_per_m2": -1.18, "asymmetry": 0.0, "isotope": "73Ge", "quadrupole_coupling_size_MHz": 5.59, "highest_NQR_line_MHz": 0.931}, "Sb1": {"Vzz_1e21_V_per_m2": 0.31, "asymmetry": 0.0, "Vzz_axis": "along c", "isotope": "121Sb", "quadrupole_coupling_size_MHz": 4.1, "highest_NQR_line_MHz": 1.23}, "Sb2": {"Vzz_1e21_V_per_m2": 1.5, "asymmetry": 0.0, "Vzz_axis": "along c", "isotope": "121Sb", "quadrupole_coupling_size_MHz": 19.8, "highest_NQR_line_MHz": 5.93}}}, "structure": {"cell": {"a": 3.659, "c": 14.565}, "sites": [["Ni", "1a", 0, 0, 0], ["Ni", "1b", 0, 0, 0.5], ["Ni", "2g", 0, 0, 0.2448], ["Ni", "4i", 0, 0.5, 0.1164], ["Ni", "4i", 0, 0.5, 0.3724], ["Ge", "1c", 0.5, 0.5, 0], ["Sb", "1d", 0.5, 0.5, 0.5], ["Sb", "2h", 0.5, 0.5, 0.2441]], "relaxed_in": "r²SCAN", "starting_structure": "a calculated one from the Alexandria database"}, "ground_state": {"method": "r²SCAN", "program": "our DFT code", "energy_above_hull_meV_per_atom": 35, "magnetic_order": "none"}, "notes_on_the_results": {"notes": ["At Sb1, a coarser mesh of k-points changes the gradient by 9%.", "By Löwdin's projections, Sb1's p orbital along the axis of Vzz holds 1.21 electrons, and the two across it 1.20 each on average; Sb2's p orbital along the axis of Vzz holds 1.19 electrons, and the two across it 1.20 each on average. These counts move charge from anions to cations, so they compare only between sites with like neighbours, and to about 0.03 electron. In our tests an imbalance of under 0.2 electron followed the gradient poorly.", "The gradient at Ni1, Ni2, Ni3, Ni4 and Ni5 is less sure than the known error says. In our repeats of gradients over 0.3 × 10²¹ V/m² that passed our other checks, our DFT code's and VASP's sizes differed by over a quarter at 17 of 48 sites of Ni and 12 of 44 of Ir, against 4% of all others.", "At Ni1, Ni2, Ni3, Ni4, Ni5 and Ge, a coarser mesh of k-points may change the gradient by up to a quarter, or by 0.04 × 10²¹ V/m² where it is small."]}, "run_times": {"this_property": ["Our DFT code, r²SCAN single point with electric field gradients (16 atoms, 972 k-points): 37 s on 16 vCPUs (Intel Xeon).", "Our DFT code, r²SCAN single point with electric field gradients (16 atoms, 484 k-points): 75 s on 4 vCPUs (Intel Xeon).", "Our DFT code, r²SCAN single point (16 atoms, 1,176 k-points): 29 s on 16 vCPUs (AMD EPYC).", "Together these used 23 vCPU-minutes."]}}